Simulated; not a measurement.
{"material": "amorphous La₅₃Si₂₆Al₂₁ oxide", "family": "amorphous high-κ oxides", "design": {"base": "La", "second": "Si", "second_percent": 26, "third": "Al", "third_percent": 21, "fourth": null, "fourth_percent": 0, "nitrogen": 0}, "nominal_atomic_percent": {"Al": 7.98, "La": 20.15, "O": 61.98, "Si": 9.89}, "method": "One cell of this glass, which learned potentials quenched from the melt and DFT then relaxed. One cell's values scatter about the glass's. Springs kept the hot anions from pairing. So fast a quench leaves more disorder than a real glass has, and the composition may really crystallise or unmix. VASP then calculated the cells in r²SCAN+rVV10 at one k-point, without spin. A learned potential proposes how the ions follow a strain or a field, and directions in which it slides are pinned. That can leave one cell's modulus a fifth too high. The moduli are Voigt's averages, an upper bound. Neighbours are counted within 1.32 times the cation's usual distance to its three nearest anions, and their means are over the cations. The mean bond length averages each kind of bond's median. The formation energy is from the elements' crystals and molecules, with no correction. The electrons' responses are plain r²SCAN's. The spectrum is of independent electrons on a finer mesh, with the empty bands raised by HSE06's shift. Tauc's line is fitted where α is 30,000 to 200,000 per cm, and no gap is given where it ends well below the cells' lowest transitions. The index is at 633 nm, from ε∞ in a finite field, with that spectrum's dispersion.", "check_against_measurements": {"summary": "Against measurements on dense films and bulk glasses of oxides and oxynitrides, this method's mean error, and its root-mean-square error in a change, were: density 1% low and 5% (45 cases); Young's modulus 18% low and 21% (29 cases); index 1% high and 3% (34 cases); dielectric constant κ 3% low and 37% (76 cases); Tauc gap 13% low and 23% (31 cases, and 1 with no value). Over amorphous materials of all sorts, they were 1% high and 2% for 50 bond lengths, and 1% high and 13% for 53 coordination numbers. No formation energy or thermal conductivity was compared.", "properties": {"density": {"bar": "met", "least_change_taken_as_resolved": "12%"}, "Young's modulus": {"bar": "missed, with an error in a change of 21% (23% among films), against a bar of 11% and 64% for predicting no change", "least_change_taken_as_resolved": "26%"}, "refractive index": {"bar": "missed, with an error in a change of 4.1% among films, against a bar of 3.5% and 19% for predicting no change", "least_change_taken_as_resolved": "7%"}, "dielectric constant κ": {"bar": "missed, with an error in a change of 37% (45% among films), against a bar of 15% and 90% for predicting no change", "least_change_taken_as_resolved": "57%"}, "Tauc gap": {"bar": "missed, with an error in a change of 23%, against a bar of 9% and 39% for predicting no change", "least_change_taken_as_resolved": "26%"}, "mean bond length": {"bar": "missed, with an error in a change of 2.7% among films, against a bar of 2% and 22% for predicting no change", "least_change_taken_as_resolved": "4%"}, "mean coordination number": {"bar": "missed, with an error in a change of 13% (15% among films), against a bar of 10% and 69% for predicting no change", "least_change_taken_as_resolved": "17%"}}}, "atoms_in_the_cell": {"Al": 8, "La": 20, "O": 62, "Si": 10}, "density_g_per_cm3": 4.813, "youngs_modulus_gpa": 66.091, "mean_coordination": 5.605, "mean_bond_length_angstrom": 2.228, "formation_energy_ev_per_atom": -3.484, "static_dielectric_constant": 15.1, "refractive_index": 1.844, "tauc_gap_ev": 5.902, "bulk_modulus_gpa": 70.782, "shear_modulus_gpa": 24.58, "electronic_dielectric_constant": 3.325, "hse06_gap_between_levels_at_gamma_ev": 5.436, "failures": [], "structure_from_the_learned_potential": {"cubic_cell_side_angstrom": 11.404, "positions_angstrom": {"Al": [[9.043, 2.669, 4.552], [2.003, 8.459, 11.283], [4.843, 9.874, 10.218], [5.971, 10.454, 4.325], [0.045, 2.134, 6.212], [10.569, 7.783, 3.618], [9.059, 3.372, 7.393], [9.282, 6.173, 1.164]], "La": [[2.083, 4.412, 7.921], [9.91, 11.023, 11.058], [3.237, 8.27, 7.973], [6.215, 5.283, 8.414], [3.634, 8.461, 2.977], [5.564, 5.283, 0.851], [0.697, 1.916, 2.202], [7.333, 7.788, 3.075], [6.015, 2.154, 5.142], [6.56, 8.868, 6.871], [8.142, 2.673, 1.466], [4.51, 5.749, 5.239], [1.106, 5.732, 2.039], [9.468, 11.016, 4.677], [10.854, 3.279, 10.513], [7.666, 8.236, 10.213], [9.948, 7.169, 7.239], [7.214, 1.313, 9.446], [2.617, 11.097, 5.446], [1.933, 0.355, 9.842]], "O": [[10.124, 7.828, 9.582], [3.134, 9.458, 10.357], [2.662, 7.461, 1.139], [10.194, 6.355, 2.68], [10.726, 2.846, 7.653], [1.502, 3.141, 6.0], [3.77, 4.647, 10.694], [5.495, 8.787, 4.61], [9.114, 4.944, 6.534], [1.651, 3.915, 3.414], [10.382, 3.218, 1.464], [0.843, 9.695, 0.443], [7.927, 3.516, 8.689], [0.43, 1.19, 11.312], [10.214, 9.644, 6.849], [6.507, 10.125, 2.671], [4.722, 0.1, 9.494], [8.441, 4.241, 4.08], [7.814, 7.226, 8.012], [3.45, 2.232, 0.474], [0.022, 7.275, 5.099], [11.16, 11.214, 8.971], [8.139, 1.524, 3.595], [3.028, 0.986, 7.642], [2.4, 6.561, 3.991], [1.486, 3.955, 0.562], [2.031, 6.537, 6.627], [5.269, 6.632, 2.787], [5.003, 7.19, 6.926], [5.135, 0.497, 1.305], [5.871, 9.689, 0.217], [2.157, 1.522, 4.122], [5.483, 8.789, 9.055], [10.991, 11.034, 2.393], [9.142, 1.823, 10.704], [4.157, 4.7, 7.494], [2.207, 10.416, 2.666], [1.453, 9.843, 7.642], [5.479, 3.028, 2.204], [7.324, 10.714, 5.389], [7.945, 6.761, 5.106], [4.413, 10.3, 7.088], [6.296, 6.304, 10.425], [1.289, 7.352, 10.129], [6.066, 2.533, 11.198], [6.538, 4.618, 5.83], [10.698, 5.965, 0.032], [4.781, 0.279, 4.528], [5.734, 1.269, 7.383], [0.488, 8.475, 2.722], [8.149, 10.558, 9.598], [0.216, 0.358, 6.365], [7.964, 5.021, 1.152], [8.472, 7.734, 0.976], [2.419, 8.726, 5.253], [8.405, 2.294, 6.154], [9.299, 8.899, 3.911], [2.006, 2.847, 9.736], [11.269, 5.55, 8.89], [7.749, 0.17, 0.834], [10.692, 2.15, 4.608], [3.903, 3.454, 4.89]], "Si": [[11.192, 6.706, 10.037], [4.498, 0.35, 7.854], [0.768, 9.952, 2.088], [11.387, 10.544, 7.512], [7.998, 5.17, 5.339], [5.028, 2.087, 0.971], [2.373, 3.056, 4.579], [1.644, 7.296, 5.247], [6.389, 10.864, 1.238], [2.743, 3.492, 11.055]]}}, "structure_relaxed_by_dft": {"cubic_cell_side_angstrom": 11.376, "positions_angstrom": {"Al": [[9.054, 2.69, 4.498], [2.01, 8.414, 11.263], [4.832, 9.86, 10.196], [5.936, 10.437, 4.341], [0.078, 2.133, 6.148], [10.521, 7.754, 3.611], [9.095, 3.386, 7.36], [9.241, 6.12, 1.168]], "La": [[2.021, 4.378, 7.88], [9.9, 10.984, 11.032], [3.212, 8.244, 7.977], [6.181, 5.253, 8.406], [3.604, 8.439, 3.006], [5.525, 5.305, 0.857], [0.708, 1.896, 2.186], [7.31, 7.803, 3.07], [6.041, 2.149, 5.129], [6.542, 8.848, 6.873], [8.096, 2.641, 1.437], [4.522, 5.742, 5.221], [1.083, 5.715, 2.055], [9.456, 11.008, 4.664], [10.817, 3.266, 10.476], [7.649, 8.205, 10.189], [9.944, 7.164, 7.234], [7.217, 1.301, 9.379], [2.628, 11.066, 5.449], [1.932, 0.345, 9.797]], "O": [[10.121, 7.832, 9.581], [3.128, 9.436, 10.352], [2.663, 7.412, 1.155], [10.141, 6.322, 2.684], [10.769, 2.863, 7.602], [1.52, 3.158, 5.926], [3.781, 4.603, 10.703], [5.414, 8.786, 4.628], [9.145, 4.948, 6.488], [1.727, 3.896, 3.342], [10.338, 3.188, 1.469], [0.823, 9.633, 0.446], [7.97, 3.522, 8.661], [0.431, 1.163, 11.29], [10.215, 9.603, 6.827], [6.449, 10.088, 2.689], [4.707, 0.115, 9.482], [8.405, 4.248, 4.05], [7.81, 7.2, 8.0], [3.41, 2.175, 0.441], [11.354, 7.24, 5.094], [11.104, 11.241, 8.931], [8.12, 1.532, 3.576], [3.001, 1.021, 7.63], [2.385, 6.519, 4.041], [1.461, 3.945, 0.562], [1.927, 6.561, 6.697], [5.259, 6.609, 2.831], [4.97, 7.178, 6.916], [5.145, 0.508, 1.305], [5.851, 9.649, 0.226], [2.178, 1.5, 4.095], [5.473, 8.779, 9.03], [10.963, 10.99, 2.412], [9.116, 1.794, 10.677], [4.108, 4.734, 7.493], [2.211, 10.374, 2.656], [1.47, 9.869, 7.675], [5.451, 3.071, 2.118], [7.303, 10.685, 5.389], [7.907, 6.769, 5.098], [4.406, 10.308, 7.079], [6.277, 6.307, 10.394], [1.311, 7.305, 10.1], [6.045, 2.48, 11.101], [6.547, 4.61, 5.852], [10.664, 5.942, 0.044], [4.772, 0.312, 4.532], [5.71, 1.317, 7.366], [0.493, 8.423, 2.733], [8.105, 10.522, 9.549], [0.215, 0.357, 6.312], [7.925, 4.973, 1.123], [8.417, 7.679, 0.986], [2.354, 8.715, 5.267], [8.454, 2.298, 6.119], [9.273, 8.899, 3.884], [1.961, 2.85, 9.702], [11.22, 5.519, 8.875], [7.768, 0.107, 0.859], [10.697, 2.15, 4.545], [3.946, 3.44, 4.863]], "Si": [[11.172, 6.683, 10.023], [4.477, 0.388, 7.845], [0.765, 9.903, 2.092], [11.363, 10.538, 7.491], [7.994, 5.176, 5.324], [5.001, 2.082, 0.917], [2.42, 3.038, 4.528], [1.601, 7.272, 5.272], [6.377, 10.82, 1.246], [2.715, 3.468, 11.026]]}}, "run_times": ["melt and quench on the learned potential PET-MAD-S 1.6 (with VASP's single points, to correct its pressure), 6 runs (97 to 100 atoms): 5,161 to 6,052 s each on 4 vCPUs (AMD EPYC).", "r²SCAN+rVV10 relaxation in VASP, 6 runs (97 to 100 atoms): 494 to 1,225 s each on 16 vCPUs (AMD EPYC).", "r²SCAN response to a field in VASP, 4 runs (100 atoms): 1,219 to 2,667 s each on 16 vCPUs (AMD EPYC, Intel Xeon).", "r²SCAN+rVV10 force constants in VASP, 4 runs (100 atoms): 1,129 to 1,987 s each on 16 vCPUs (AMD EPYC).", "r²SCAN+rVV10 elastic constants in VASP, 6 runs (97 to 100 atoms): 1,597 to 2,985 s each on 16 vCPUs (AMD EPYC, Intel Xeon).", "HSE06 levels in VASP, 4 runs (100 atoms): 262 to 398 s each on 16 vCPUs (AMD EPYC, Intel Xeon).", "r²SCAN optical spectrum in VASP, 4 runs (100 atoms): 812 to 1,542 s each on 16 vCPUs (AMD EPYC, Intel Xeon).", "r²SCAN response to a field in VASP (again, by damped steps, as the Born charges had missed their sum rule), 2 runs (100 atoms): 1,663 to 4,048 s each on 16 vCPUs (AMD EPYC, Intel Xeon)."]}